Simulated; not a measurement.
{"formula": "Li2CdSnS4", "space_group": "Pmn2_1", "property": "point defect", "of": {"defect": "Li on Cd's site"}, "method": {"name": "r²SCAN supercell at one k-point, searched from several starting structures in PBEsol, corrected for its size, and set against HSE06's band edges", "program": "VASP 6.6.1, with our DFT code for the band edges and the permittivity, and pydefect 0.10.1 for the correction"}, "notes": ["Charges from +3 to −1 were calculated, in a supercell of 48 atoms whose images lie 9.6 Å apart. There, at one mean-value k-point, away from Γ, VASP relaxed 16 defect structures with PBEsol, and then, with r²SCAN, the best at each charge that the defect held. A relaxation stops, often at its first step in the second functional, once it is predicted to gain under 4 meV more in the first or 8 meV in the second, and that gain is counted. One that runs out of steps may have up to 50 meV left. The size correction (after Kumagai and Oba) uses a static permittivity of 6.5 to 8.2 by axis.", "The band edges are HSE06's, by our DFT code, 3.1 eV apart. Aligned by the mean electrostatic potential, HSE06's valence-band top lies 0.41 eV below r²SCAN's, and its conduction-band bottom 0.18 eV above r²SCAN's, whose gap is 2.48 eV with the supercell's settings. These values leave out spin–orbit coupling, which narrows the ground state's gap by 0.02 eV. Unless it is said below, a deep level stays put while those edges move, so its depth changes by that edge's shift.", "This Li has no valence electron left to give once the defect's charge is −1, so at +3 the further holes are on the host's atoms. Only the nearest neighbours are listed, so longer bonds may be left out.", "The remaining notes are on the crystal's structure and ground state.", "The gap in r²SCAN is typically 20 to 30% too narrow, by our tests."], "caution": "Some of these results are doubtful; see the notes after them.", "structure": {"cell": {"a": 8, "b": 6.988, "c": 6.536}, "sites": [["Li", "4b", 0.2482, 0.1684, 0], ["Cd", "2a", 0, 0.3419, 0.5], ["Sn", "2a", 0, 0.6698, 0.9977], ["S", "2a", 0, 0.3424, 0.1089], ["S", "2a", 0, 0.6847, 0.63], ["S", "4b", 0.2408, 0.8375, 0.1257]], "relaxed_in": "r²SCAN", "starting_structure": "a measured one from the Crystallography Open Database"}, "values": {"stable_charges": null, "transition_levels": null, "formation_energy_with_fermi_level_at_valence_band_top_eV": null, "formation_energy_with_fermi_level_in_mid_gap_eV": null}, "ground_state": {"method": "r²SCAN", "program": "our DFT code", "energy_above_hull_meV_per_atom": 0, "magnetic_order": "none"}, "notes_on_the_results": {"notes": ["The defect's levels aren't settled, since at a charge of +2 the whole cell rearranged. Started from the same rearrangement, the perfect supercell gains nothing that matters in PBEsol, so the rearrangement is the defect's own, and reaches too far for this cell.", "The study goes on without counting those runs of the defect, so none of the numbers below is settled. That leaves no calculated state at a charge of +2, though one there may be stable. It may lie far lower, so any formation energy below may be far too high, and any charge beyond those that were calculated is a guess. As the Fermi level rises through the gap, the defect's charge goes from +3 to 0, then −1. (+3/0) isn't settled: at a charge of +2, a state that holds its electron may be missing. Whatever that state's energy, the charges +3 and +1 cross 0.17 eV above the valence-band top and 2.90 eV below the conduction-band bottom. (0/−1) lies 0.81 eV above the valence-band top and 2.25 eV below the conduction-band bottom: its hole traps itself on a single S (one with 3 Li and 1 Sn neighbours). That comes from the closed shell's own orbital, counted from the band edge, which avoids the self-interaction that spreads such a carrier. This level moves with that edge, so HSE06's shift is no part of its depth. A missing state could only deepen the acceptor level.", "At a charge of −1, it has 4 S at 2.46 to 2.51 Å, where Cd had 4 S at 2.55 Å. At a charge of +3, it has 4 S at 2.34 to 2.60 Å, where Cd had 4 S at 2.55 Å, and lies 0.8 Å off the site, and 2 S atoms have moved 1.4 to 1.5 Å off their sites, and two S have formed a bond of 2.05 Å. At a charge of 0 the defect has the trapped hole. 75% of its orbital is on one S. The S's bond to Sn, of 2.36 Å, lengthens by 0.09 Å, and its 3 bonds to Li, of 2.41 to 2.50 Å, lengthen by between 0.14 and 0.62 Å. The S moves 0.28 Å relative to those neighbours.", "Formation energy, not settled: 0.30 eV with the Fermi level in mid-gap (0.77 eV at the valence-band top and −1.23 eV at the conduction-band bottom), under the conditions of growth that favour the defect most, with chemical potentials, counted from the elements at 0 K, of −2.27 eV for Li and −1.79 eV for Cd, in equilibrium with elemental S, solid Li₄CdSn₂S₇ from OQMD and solid Li₄SnS₄ from the Materials Project. Under the conditions that favour it least, it costs 0.66 eV more. Where the energy is below zero, the defect would form until it had moved the Fermi level.", "At a charge of 0 the defect can capture an electron from the conduction-band bottom, which frees 2.25 eV. Its luminescence isn't settled, since its levels aren't, so these numbers are only for information. The atoms then move, by 3.3 amu^½ Å in mass-weighted distance, and give 0.71 eV to phonons, so the emission peaks at 1.54 eV. Of that relaxation, 0.15 eV is the correction for the cell's size, mostly for the ions' polarisation beyond it. The motion and its forces are only those within the cell. By the forces that set off that motion, the phonons' mean energy is 32 meV, and so the Huang–Rhys factor is 22. That makes the band 0.35 eV wide at half its height in the cold, and 0.48 eV at 300 K. The two states' parabolas cross 0.83 eV up, which is the classical barrier to capture without light. Any error in HSE06's gap passes into these energies.", "At a charge of +2 at least one starting structure didn't settle, or rearranged the whole cell, and is left out.", "These further numbers aren't settled. A state at a charge of +2 isn't counted, since the whole cell rearranged. If it is counted, then by r²SCAN's own states, at +3, +2, +1, 0 and −1, without the trapped one, (+3/+2) lies 0.30 eV inside the valence band, and (+2/−1) lies 0.46 eV above the valence-band top."], "on_the_method": {"known_error": "This sort of defect wasn't checked systematically, but donors' levels deeper than 0.1 eV were 0.4 eV from measured ones on average, and anion vacancies' 0.6 eV; formation energies were 0.5 eV off for Schottky and Frenkel pairs, nearly all in halides, and a like calculation of neutral oxygen vacancies was 0.8 eV off."}}, "run_times": {"this_property": ["Our DFT code, r²SCAN single point (16 atoms, 36 k-points): 12 s on 4 vCPUs (Intel Xeon 6975P-C).", "Our DFT code, HSE06 single point (16 atoms, 36 k-points): 82 s on 16 vCPUs (AMD EPYC).", "Our DFT code, r²SCAN single point with band energies (16 atoms, 54 k-points, bands at 4 k-points): 20 s on 4 vCPUs (AMD EPYC).", "Our DFT code, r²SCAN DFPT Γ-point phonons, permittivity and Born charges with their ground state (16 atoms, 48 k-points, further k-points of its own for the field's response): 93 s on 16 vCPUs (Intel Xeon).", "pydefect, finite-size charge corrections, 24 runs: 2 to 4 s each on 4 vCPUs (Intel Xeon), summing to 54 s.", "Its runs, timed or not, include those on the perfect crystal, and any on an element, but not those behind its hull of competing phases."]}}